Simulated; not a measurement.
{"formula": "Tl2CeP2S7", "space_group": "P2_1/c", "property": "relaxed structure and ground state", "method": {"name": "optB88-vdW", "program": "VASP 6.6.1", "in_general": "The crystal is relaxed with density functional theory in VASP, a plane-wave PAW code, using optB88-vdW, a nonlocal van der Waals functional, with spin. DFT starts from a learned potential's guess (PET-MAD or PET-OMat) where that lies near the starting structure, and from the starting structure too where the guess goes far. A few collinear magnetic orders are tried wherever a moment survives, and the relaxation keeps the starting symmetry unless such an order lowers it. All this is at 0 K, for perfectly ordered crystals, without zero-point energy, spin–orbit coupling or a Hubbard U. VASP gives the energies, forces and stresses, and our own optimiser moves the atoms and the cell, with the stress corrected for the finite cutoff.", "caveats": ["Spin–orbit coupling, which is left out, may narrow or close this gap. In our tests on 202 insulators with thallium, pooled over methods from PBE and r²SCAN to hybrids and G₀W₀, it took 0.15 eV off the gap in the median, and up to 1.0.", "A partly filled f shell can have several states, which VASP didn't search, so this one may not be the lowest. We haven't tested this functional against measurements on such crystals."]}, "notes": ["Ce's 4f electrons are in the valence. Functionals often place such levels poorly, and we haven't tested optB88-vdW on them.", "A partly filled f shell can have several states, which VASP didn't search, so this one may not be the lowest. We haven't tested this functional against measurements on such crystals."], "caution": "Some of these results are doubtful; see the notes after them.", "structure": {"cell": {"a": 9.239, "b": 6.767, "c": 20.637, "beta": 107.89}, "sites": [["Tl", "4e", 0.1747, 0.0107, 0.312], ["Tl", "4e", 0.247, 0.5161, 0.4911], ["Ce", "4e", 0.3378, 0.0267, 0.6512], ["P", "4e", 0.0356, 0.009, 0.4533], ["P", "4e", 0.431, 0.5126, 0.3336], ["S", "4e", 0.0478, 0.2421, 0.6014], ["S", "4e", 0.0735, 0.75, 0.0997], ["S", "4e", 0.2166, 0.001, 0.7649], ["S", "4e", 0.2654, 0.0264, 0.4901], ["S", "4e", 0.4111, 0.0645, 0.2182], ["S", "4e", 0.4467, 0.7473, 0.3989], ["S", "4e", 0.4763, 0.2379, 0.8931]], "relaxed_in": "optB88-vdW", "starting_structure": "a measured one from the Crystallography Open Database", "before_relaxation": {"space_group": "P2_1/c", "cell": {"a": 9.27, "b": 6.675, "c": 20.486, "beta": 108.41}, "sites": [["Tl", "4e", 0.1752, 0.008, 0.313], ["Tl", "4e", 0.2458, 0.5123, 0.4899], ["Ce", "4e", 0.3383, 0.0226, 0.6518], ["P", "4e", 0.0329, 0.0063, 0.4533], ["P", "4e", 0.4324, 0.5118, 0.3349], ["S", "4e", 0.0519, 0.2447, 0.6005], ["S", "4e", 0.0733, 0.7485, 0.0998], ["S", "4e", 0.2194, 0.0004, 0.7659], ["S", "4e", 0.2609, 0.0204, 0.4885], ["S", "4e", 0.4106, 0.0529, 0.2159], ["S", "4e", 0.4497, 0.7477, 0.3991], ["S", "4e", 0.4736, 0.238, 0.8943]]}}, "values": {"volume_Å3_per_atom": 25.58, "density_g_per_cm3": 4.52, "formation_energy_eV_per_atom": -0.8, "band_gap_eV": 0.24, "least_direct_gap_eV": 0.26, "magnetic_order": "ferromagnetic", "net_spin_moment_μB_per_formula_unit": 1.0, "largest_atomic_spin_moment_μB": 0.96}, "measured": ["Measured at 175 K: a = 9.270 Å, b = 6.675 Å, c = 20.486 Å and β = 108.41° (McGuire et al., Chemistry of Materials, 2005; COD 4000520). The relaxed volume is 2.1% larger. In the measured cell, the relaxed fractional coordinates put every atom within 0.09 Å of its measured place."], "notes_on_the_results": {"notes": ["Relaxed Tl₂CeP₂S₇: space group P2_1/c, 48 atoms in the primitive cell, 25.58 Å³ per atom, 4.52 g/cm³", "Neighbours: Tl1 has 9 S at 3.15 to 3.71 Å. Tl2 has 10 S at 3.25 to 3.82 Å [2 more S at 4.49 to 4.59 Å]. Ce has 8 S at 2.90 to 3.18 Å. P1 has 3 S (1 at 2.03 and 2 at 2.05 Å) and 1 P at 2.22 Å. P2 has 4 S (1 at 2.05, 2 at 2.06 and 1 at 2.09 Å). S1, S2, S3, S4 and S6 have 1 P at 2.03 to 2.06 Å, 1 Ce at 2.90 to 3.18 Å and 3 Tl at 3.15 to 3.82 Å. S5 has 1 P at 2.09 Å, 2 Ce at 3.03 and 3.07 Å and 1 Tl at 3.35 Å. S7 has 1 P at 2.06 Å, 1 Ce at 2.93 Å and 3 Tl (1 at 3.25, 1 at 3.28 and 1 at 3.76 Å). The shortest Ce–P distance is 3.47 Å and Tl–P 3.53 Å.", "Formation energy: −0.800 eV per atom, from hcp Tl (space group P6_3/mmc), fcc Ce (space group Fm-3m), black P (space group Cmce; measured enthalpies usually start from red P or else from white P, which lies higher) and orthorhombic S₈ (space group Fddd).", "Magnetism: undecided, since a doubled cell would be over our limit of 80 atoms, and so no order that alternates from cell to cell was tried. The results here are for the lowest order that was found without doubling the cell, which is ferromagnetic, with a net moment of 1.00 μB per formula unit (μ₀M = 0.038 T). There too, the lowest states are too close to rank with confidence. The moments within atomic spheres, whose radii are about 0.4 of each atom's shortest bond and so grow with it, are Ce 0.96 μB.", "This is the lowest state found from five collinear starts. On the structure relaxed from parallel spins, rougher runs with fewer k-points give the states these energies in meV per Ce, by the share of Ce–Ce pairs that are opposed: none at 5.44 Å and all at 7.35 Å, −0.4; all at 5.44 Å and none at 7.35 Å, −0.1; all at 5.44 Å and all at 7.35 Å, 0.0; parallel, 0. With each relaxed and with the full k-points, the best other state lies 0.1 meV per Ce higher. The list leaves out the state without moments, which lies at +296.", "Band gap (optB88-vdW): 0.24 eV, indirect, from a point near k = (0, 0.33, 0) to the zone-boundary point k = (0.5, 0, 0). Both edges belong to the majority spin. The least direct gap within one spin is 0.26 eV, at the zone-boundary point k = (0.5, 0, 0). Spin–orbit coupling, which is left out, may narrow or close this gap. In our tests on 202 insulators with thallium, pooled over methods from PBE and r²SCAN to hybrids and G₀W₀, it took 0.15 eV off the gap in the median, and up to 1.0. Here k is in the reciprocal axes of the conventional cell."]}, "run_times": {"this_calculation": ["The learned potential PET-MAD, first guess at the structure, which DFT may not use (48 atoms): 18 s on 4 vCPUs (AMD EPYC).", "VASP, optB88-vdW single point, 7 runs (48 atoms): from 5.4 min (8 k-points, light settings) to 97 min (32 k-points, spin-polarised) on 32 vCPUs, summing to 3.5 h.", "The learned potential PET-OMat, finite-difference Hessian to precondition DFT's relaxation, 3 runs (48 atoms): 16 to 21 s each on 4 vCPUs, summing to 53 s.", "VASP, optB88-vdW relaxation, 3 runs (48 atoms, spin-polarised): from 78 min (18 k-points, 3 steps) to 4.0 h (8 k-points, 7 steps) on 32 vCPUs, summing to 6.6 h.", "VASP, optB88-vdW single point with band energies (48 atoms, 18 k-points, bands at 84 k-points, spin-polarised): 1.7 h on 32 vCPUs (Intel Xeon).", "Together these used 379 vCPU-hours."]}}